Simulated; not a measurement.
{"step": "Ti(NH3)Cl* → Ti(HCl)(NH2)*", "face": "TiN(100)", "about": "Part of a network of reactions for the thermal atomic layer deposition of TiN on itself. The slab was cut from the crystal at rev-vdW-DF2's lattice (a = 4.230 Å), and is 6.4 Å thick, with its lowest 50% of atoms held and N and Ti outermost. In rev-vdW-DF2 it had the lowest surface energy of 6 endings with the film's own formula, of 6 low-index faces that aren't polar, each in its smallest cell. In rev-vdW-DF2's tests of this slab with Cl, CO and an adatom, a finer k-mesh than the energies' moved an energy of adsorption by up to 0.03 eV (1.4%), a wider cell (where the site was the same) by 0.010 eV (0.5%), and more held layers by 0.12 eV (6.2%), where the percentages are of those energies' mean size. Its low work function can bring the program's warning of density in the vacuum, but 7.5 Å more vacuum moved the energies of NH₃, NH₂ and Br by under 0.001 eV (0.1% of their binding). Vibrations are taken on a rigid slab, so by the reduced mass the stretch of a bond to one of its N, other than H's, can be a quarter or more too low.", "method": "Plane-wave PAW DFT in our DFT code. rev-vdW-DF2 made the structures and vibrations, from starts that learned potentials proposed, and r²SCAN+rVV10, optB88-vdW and RPBE are single points on those structures. optB88-vdW is close kin to rev-vdW-DF2, so their agreement shows little, and RPBE has no dispersion, so it binds large fragments too weakly. A star marks what is adsorbed. Each fragment is alone in its cell on a clean face, where a film that grows is crowded and rough. Energies are electronic, with no zero-point energy unless they say so. The slab is Ti48N48, with its lowest 48 atoms held, in a cell of 1.07 nm² by 25 Å, with a dipole correction. Its k-mesh is 2×2 shifted for structures and 3×3 for energies, which are extrapolated from a Gaussian smearing of 0.2 eV. Each energy had a search for lower electronic states. rev-vdW-DF2's also tested for a magnet, and the other methods have spin only where it found one. Wavenumbers are with the slab held still, so by the reduced mass the stretch of a bond to one of its atoms is too low, by up to about half where that atom is much the lighter. Reactants and products are each at their lowest found, and apart, from runs that aren't among those timed here. Atoms count as bonded within 1.22 times the sum of their covalent radii plus 0.1 Å, and hollows of different stacking aren't told apart.", "search": "The learned potential PET-MAD began 18 scans and 40 guesses with the bonds half made, and refined the lowest, which it also tried at 24 other places. Another learned potential climbed from 32 copies of the lowest tops. DFT tried 2 of the lowest paths, and a lower one may exist. Moves between sites and conformers are taken to be faster than the step. One calculator jumped between all these structures, which is the likely cause of any warning on its trajectory's energy.", "known_errors": ["Against 15 barriers of small molecules on Ru, Rh, Ir and NiAl, derived from measurements (three are those of functionals that match molecular beams, one of them RPBE), the mean absolute error was 0.41 eV (46% of the mean size) in rev-vdW-DF2, 0.50 (55%) in r²SCAN+rVV10, 0.35 (39%) in optB88-vdW and 0.16 (18%) in RPBE. On average rev-vdW-DF2 put the 7 from the gas 0.56 eV (77%) too low, the 5 splittings on the surface 0.29 eV (31%) too low and the 3 recombinations 0.28 eV (22%) too high. In rev-vdW-DF2, 29 differences between them of over 0.2 eV (0.87 on average) were 58% off, and 86% had the right sign. So rev-vdW-DF2 missed our pass mark (0.2 eV and 25%, with differences under 50% off and 85% right in sign). RPBE met it. Trends between faces are barely tested. No measured case had a halogen, a precursor or a large ligand, or was on Mo or a silicide.", "In all 26 whole reactions that were checked against tabulated enthalpies (of metal halides, carbonyls and RuO₄), all four methods put the way from the gaseous precursor to the film too far uphill, by a mean 1.6 to 1.9 eV a molecule (47% to 57% of the mean size). Their spread doesn't show this error, and how it's shared among the steps is unknown.", "A random 162 steps were searched again on PET-MAD alone, about three times as hard and from another seed. In rev-vdW-DF2 its top was over 0.1 eV lower (about 14% of a typical barrier) in 24, and that much higher in 11. Only 10 of the lower ones were converged saddles that lead to the products, and those were at most 0.5 eV lower.", "As a test of the program alone, VASP made r²SCAN+rVV10 single points on the same structures for 1099 steps of smaller fragments without spin. Its barriers differed from our DFT code's by a mean 0.004 eV (0.6% of their mean size), and by at most 0.03."], "outcome": "The top is a saddle that was converged on DFT's forces, with a negative curvature along its mode. DFT relaxations from its two sides gave the structures before and after it. Those could stop at 0.05 eV/Å, so either may be a shelf and no true minimum.", "top_above_the_reactants_eV": {"rev-vdW-DF2": 1.85, "r²SCAN+rVV10": 1.89, "optB88-vdW": 1.87, "RPBE": 1.79, "range": "0.10 eV, 5% of their mean size (0.04 eV without RPBE)"}, "reaction_energy_eV": {"rev-vdW-DF2": 1.62, "r²SCAN+rVV10": 1.7, "optB88-vdW": 1.61, "RPBE": 1.67, "range": "0.09 eV, 5% of their mean size (0.09 eV without RPBE)", "signs": "agree"}, "rates": {"about": "By transition-state theory, at kT/h over the highest in free energy of the top and the two sides, with no tunnelling, diffusion or count of equivalent paths. Where two fragments meet, a constant is per site, and is to be multiplied by both coverages. The adsorbate's atoms vibrate harmonically on a rigid slab, with imaginary modes and those under 50 cm⁻¹ raised to that, which understates the entropy of what is loosely bound.", "°C": [200, 300, 400], "forward": {"rev-vdW-DF2_zero_point_change_to_the_top_eV": -0.17, "rev-vdW-DF2_prefactor_over_the_top_at_300_°C_per_s": "1.1e+13", "log10_rate_constant_per_s": {"rev-vdW-DF2": [-4.9, -1.7, 0.5], "r²SCAN+rVV10": [-5.3, -2.1, 0.3], "optB88-vdW": [-5.1, -1.9, 0.4], "RPBE": [-4.3, -1.2, 1.0], "range": [1.0, 0.9, 0.7], "range_without_RPBE": [0.4, 0.4, 0.2]}}, "backward": {"rev-vdW-DF2_zero_point_change_to_the_top_eV": 0.07, "rev-vdW-DF2_prefactor_over_the_top_at_300_°C_per_s": "8.2e+12", "log10_rate_constant_per_s": {"rev-vdW-DF2": [9.7, 10.3, 10.7], "r²SCAN+rVV10": [10.2, 10.7, 11.0], "optB88-vdW": [9.5, 10.1, 10.5], "RPBE": [10.9, 11.3, 11.5], "range": [1.4, 1.2, 1.0], "range_without_RPBE": [0.7, 0.6, 0.5]}}}, "in_rev-vdW-DF2": {"apart": {"Ti(NH3)Cl*": "Ti to 1 N and 4 Ti; Cl to 1 Ti", "Ti(HCl)(NH2)*": "Ti to 1 N and 4 Ti; N to 1 Ti"}, "along_the_path": {"before": {"eV_against_the_top_on_the_structures_mesh": -1.85, "parting_N3–H6_Å": 1.03, "forming_Cl2–H6_Å": 4.54, "bonded": "Ti to 1 N and 4 Ti; Cl to 1 Ti"}, "top": {"eV_against_the_top_on_the_structures_mesh": 0.0, "parting_N3–H6_Å": 2.49, "forming_Cl2–H6_Å": 1.32, "bonded": "Ti to 1 N and 4 Ti; N to 1 Ti"}, "after": {"eV_against_the_top_on_the_structures_mesh": -0.23, "parting_N3–H6_Å": 4.69, "forming_Cl2–H6_Å": 1.48, "bonded": "Ti to 1 N and 4 Ti; N to 1 Ti"}}, "at_the_top": {"bonds_to_the_slab_Å": {"Ti1–N(s)": [1.89], "Ti1–Ti(s)": [2.83, 2.87, 3.0, 3.04], "N3–Ti(s)": [2.28]}, "own_bonds_Å": {"Ti1–Cl2": 2.62, "Ti1–N3": 2.04, "N3–H4": 1.03, "N3–H5": 1.03, "Cl2–H6": 1.32}, "bader_charge_e": 0.31, "bader_charges_e": {"Ti1": 0.99, "Cl2": -0.36, "N3": -1.28, "H4": 0.33, "H5": 0.33, "H6": 0.3}, "work_function_eV": {"clean": 3.17, "with_it": 2.76}, "d_band_centre_of_the_bonded_atoms_when_clean_eV": 0.79, "moment_of_the_cell_μB": 1.03, "largest_move_of_a_slab_atom_Å": 0.14, "wavenumbers_cm-1": "355i 20 51 99 116 126 154 263 289 344 411 500 584 591 1442 2494 3313 3405", "structure_Å": "Ti1 0.00 0.00 1.86; Cl2 -0.45 -0.04 4.44; N3 1.99 0.20 2.24; H4 2.36 1.11 2.55; H5 2.64 -0.54 2.55; H6 0.86 0.12 4.46; Ti(s) -0.45 2.01 -0.08; Ti(s) 2.13 0.27 -0.03; Ti(s) -2.18 -0.60 -0.10; Ti(s) 0.40 -2.30 -0.09; N(s) -0.03 -0.14 -0.02"}}, "run_times": ["a search for a fragment's poses with the learned potential PET-MAD (102 atoms): 389 s on 16 vCPUs (Intel Xeon).", "a search for a step's saddles with the learned potential PET-MAD (102 atoms): 744 s on 16 vCPUs (AMD EPYC).", "rev-vdW-DF2 search for a saddle and its ends in our DFT code, with the learned potential PET-MAD choosing the steps, 2 runs (102 atoms): 3,466 to 4,134 s each on 16 vCPUs (AMD EPYC, Intel Xeon).", "rev-vdW-DF2 relaxation of a slab in our DFT code (96 atoms): 72 s on 16 vCPUs (Intel Xeon).", "rev-vdW-DF2 single point on a slab in our DFT code, with a search for lower electronic states, 2 runs (96 atoms): 53 to 339 s each on 16 vCPUs (AMD EPYC, Intel Xeon).", "r²SCAN+rVV10 single point on a slab in our DFT code, with a search for lower electronic states (96 atoms): 141 s on 16 vCPUs (AMD EPYC).", "optB88-vdW single point on a slab in our DFT code, with a search for lower electronic states (96 atoms): 53 s on 16 vCPUs (AMD EPYC).", "RPBE single point on a slab in our DFT code, with a search for lower electronic states (96 atoms): 125 s on 16 vCPUs (Intel Xeon).", "searches for saddles and their ends with a learned potential, and not DFT (102 atoms): 57 s on one shared H100.", "rev-vdW-DF2 single point on a slab in our DFT code, with a search for lower electronic states (102 atoms): 275 s on 32 vCPUs (Intel Xeon).", "r²SCAN+rVV10 single point on a slab in our DFT code, with a search for lower electronic states (102 atoms): 544 s on 32 vCPUs (Intel Xeon).", "optB88-vdW single point on a slab in our DFT code, with a search for lower electronic states (102 atoms): 624 s on 32 vCPUs (Intel Xeon).", "RPBE single point on a slab in our DFT code, with a search for lower electronic states (102 atoms): 430 s on 32 vCPUs (Intel Xeon).", "rev-vdW-DF2 force constants of an adsorbate by finite differences in our DFT code (102 atoms): 891 s on 16 vCPUs (AMD EPYC)."]}